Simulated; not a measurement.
{"material": "amorphous Si₀.₆La₀.₄O₁.₈ on 4H-SiC", "family": "amorphous insulators on GaN and silicon carbide", "design": {"channel": "4H-SiC", "host": "Si", "guest": "La", "share": 0.4, "nitrogen": 0}, "what": "one periodic stack of amorphous Si₀.₆La₀.₄O₁.₈ and 4H-SiC(0001), with two interfaces", "formula": "La14C120H24O75Si141", "method": "Quenched from the melt with the learned potential PET-MAD, and partly relaxed in r²SCAN with the channel's inner planes held. The barriers use this stack's line-up, HSE06 edges for the channel, and dielectric-dependent PBE0 edges for the vibrating glass. The channel is two mirrored halves, whose backs are capped with hydrogen and face each other across a gap.", "check_against_measurements": {"summary": "Barriers for holes were compared with 18 photoemission values from three groups, mostly of simple oxides on GaN. A change of insulator within one group's values was 0.63 eV off, against 1.03 eV for predicting no change, but among the metal oxides alone it was hardly better than predicting no change. Barriers for electrons failed the same check (1.6 eV off, no better than no change), and oxynitrides, the interface's own dipole and the other properties are unchecked.", "properties": {"barrier for holes": {"bar": "missed, with an error in a change of 0.63 eV, where 0.5 was allowed and predicting no change gives 1.03", "least_change_taken_as_resolved": "0.65 eV"}}, "failed": {"barrier for electrons": "an error in a change of 1.63 eV, against a bar of 0.50 and 1.60 for predicting no change"}}, "known_limit": "Against 12 measured cases on GaN and SiC, ten of this method's conduction edges were within about 0.8 eV, as often high as low. MgO's was about 3 eV too low, and that of an oxide of Al and Ti 1.5 eV too high. So a change in the barrier for electrons between insulators was no better than predicting none.", "caveats": ["By our own rule, a cell is partly crystallised if its cations' strongest Bragg peak is over half a perfect crystal's. Glassy ones have 0.15 to 0.4 of it, and some lie between.", "The hybrid's gaps of these glasses can miss those of real films by about 2 eV either way. Silica's is 9.9 eV against a measured 8.9 (Afanas'ev and Stesmans, 2000), and MgO's barriers on GaN are 2.3 eV for holes and 0.1 for electrons, against a measured 1.2 and 2.8 (Supardan and colleagues, 2019)."], "against_photoemission": "This very pair wasn't compared. In the check's SiO₂ on 4H-SiC, the insulator's conduction edge over the channel's valence edge is 0.13 eV above one group's measured value, and the barrier for holes is 0.88 eV above one group's measured value. This design may miss by another amount.", "quench_ps": 13.8, "partly_crystallised": false, "strongest_bragg_peak_of_the_cations": 0.208, "barriers_ev": {"electrons": 2.536, "holes": 1.681}, "r2scan_gap_at_one_k_point_ev": 0.808, "largest_force_left_ev_angstrom": 0.17, "structure_from_learned_potential": {"lattice_angstrom": [[9.228, 5.328, 0.0], [-9.228, 5.328, 0.0], [0.0, 0.0, 46.151]], "sites_fractional": [["Si", 0.9979, 0.5005, 0.5929], ["Si", 0.1667, 0.8369, 0.5933], ["Si", 0.0008, 0.0007, 0.5933], ["Si", 0.1592, 0.3363, 0.5957], ["Si", 0.3327, 0.6726, 0.5933], ["Si", 0.3344, 0.1686, 0.5924], ["Si", 0.5014, 0.4996, 0.5952], ["Si", 0.6635, 0.8301, 0.5946], ["Si", 0.4985, 0.0012, 0.595], ["Si", 0.6671, 0.3401, 0.5939], ["Si", 0.8304, 0.6631, 0.5943], ["Si", 0.8295, 0.1646, 0.5946], ["C", 0.1647, 0.6691, 0.5801], ["C", 0.3327, 0.001, 0.5795], ["C", 0.1657, 0.1711, 0.5809], ["C", 0.3319, 0.5009, 0.5827], ["C", 0.5008, 0.8357, 0.5803], ["C", 0.4991, 0.3347, 0.58], ["C", 0.6651, 0.6654, 0.5804], ["C", 0.8323, 0.9983, 0.5812], ["C", 0.6654, 0.1699, 0.5812], ["C", 0.8335, 0.5012, 0.5795], ["C", 0.9974, 0.8324, 0.5807], ["C", 0.9963, 0.3326, 0.58], ["Si", 0.1663, 0.6675, 0.5391], ["Si", 0.3336, 0.0, 0.539], ["Si", 0.1663, 0.168, 0.5394], ["Si", 0.3332, 0.4998, 0.5401], ["Si", 0.5004, 0.8339, 0.5394], ["Si", 0.5, 0.3336, 0.5391], ["Si", 0.6662, 0.6664, 0.5395], ["Si", 0.833, 0.9994, 0.5396], ["Si", 0.6665, 0.1675, 0.5398], ["Si", 0.8333, 0.5, 0.539], ["Si", 0.9991, 0.8328, 0.5393], ["Si", 0.9992, 0.3328, 0.5393], ["C", 0.1667, 0.5, 0.5257], ["C", 0.3333, 0.8333, 0.5257], ["C", 0.1667, 1.0, 0.5257], ["C", 0.3333, 0.3333, 0.5257], ["C", 0.5, 0.6667, 0.5257], ["C", 0.5, 0.1667, 0.5257], ["C", 0.6667, 0.5, 0.5257], ["C", 0.8333, 0.8333, 0.5257], ["C", 0.6667, 1.0, 0.5257], ["C", 0.8333, 0.3333, 0.5257], ["C", 0.0, 0.6667, 0.5257], ["C", 0.0, 0.1667, 0.5257], ["Si", 0.1667, 0.5, 0.4847], ["Si", 0.3333, 0.8333, 0.4847], ["Si", 0.1667, 1.0, 0.4847], ["Si", 0.3333, 0.3333, 0.4847], ["Si", 0.5, 0.6667, 0.4847], ["Si", 0.5, 0.1667, 0.4847], ["Si", 0.6667, 0.5, 0.4847], ["Si", 0.8333, 0.8333, 0.4847], ["Si", 0.6667, 1.0, 0.4847], ["Si", 0.8333, 0.3333, 0.4847], ["Si", 0.0, 0.6667, 0.4847], ["Si", 0.0, 0.1667, 0.4847], ["C", 0.1667, 0.6667, 0.471], ["C", 0.3333, 0.0, 0.471], ["C", 0.1667, 0.1667, 0.471], ["C", 0.3333, 0.5, 0.471], ["C", 0.5, 0.8333, 0.471], ["C", 0.5, 0.3333, 0.471], ["C", 0.6667, 0.6667, 0.471], ["C", 0.8333, 0.0, 0.471], ["C", 0.6667, 0.1667, 0.471], ["C", 0.8333, 0.5, 0.471], ["C", 0.0, 0.8333, 0.471], ["C", 0.0, 0.3333, 0.471], ["Si", 0.1667, 0.6667, 0.4301], ["Si", 0.3333, 0.0, 0.4301], ["Si", 0.1667, 0.1667, 0.4301], ["Si", 0.3333, 0.5, 0.4301], ["Si", 0.5, 0.8333, 0.4301], ["Si", 0.5, 0.3333, 0.4301], ["Si", 0.6667, 0.6667, 0.4301], ["Si", 0.8333, 0.0, 0.4301], ["Si", 0.6667, 0.1667, 0.4301], ["Si", 0.8333, 0.5, 0.4301], ["Si", 0.0, 0.8333, 0.4301], ["Si", 0.0, 0.3333, 0.4301], ["C", 1.0, 0.5, 0.4166], ["C", 0.1667, 0.8333, 0.4166], ["C", 0.0, 0.0, 0.4166], ["C", 0.1667, 0.3333, 0.4166], ["C", 0.3333, 0.6667, 0.4166], ["C", 0.3333, 0.1667, 0.4166], ["C", 0.5, 0.5, 0.4166], ["C", 0.6667, 0.8333, 0.4166], ["C", 0.5, 1.0, 0.4166], ["C", 0.6667, 0.3333, 0.4166], ["C", 0.8333, 0.6667, 0.4166], ["C", 0.8333, 0.1667, 0.4166], ["Si", 1.0, 0.5, 0.3756], ["Si", 0.1667, 0.8333, 0.3756], ["Si", 0.0, 0.0, 0.3756], ["Si", 0.1667, 0.3333, 0.3756], ["Si", 0.3333, 0.6667, 0.3756], ["Si", 0.3333, 0.1667, 0.3756], ["Si", 0.5, 0.5, 0.3756], ["Si", 0.6667, 0.8333, 0.3756], ["Si", 0.5, 1.0, 0.3756], ["Si", 0.6667, 0.3333, 0.3756], ["Si", 0.8333, 0.6667, 0.3756], ["Si", 0.8333, 0.1667, 0.3756], ["C", 0.1667, 0.6667, 0.3619], ["C", 0.3333, 0.0, 0.3619], ["C", 0.1667, 0.1667, 0.3619], ["C", 0.3333, 0.5, 0.3619], ["C", 0.5, 0.8333, 0.3619], ["C", 0.5, 0.3333, 0.3619], ["C", 0.6667, 0.6667, 0.3619], ["C", 0.8333, 0.0, 0.3619], ["C", 0.6667, 0.1667, 0.3619], ["C", 0.8333, 0.5, 0.3619], ["C", 0.0, 0.8333, 0.3619], ["C", 0.0, 0.3333, 0.3619], ["H", 0.1667, 0.6667, 0.3387], ["H", 0.3333, 0.0, 0.3387], ["H", 0.1667, 0.1667, 0.3387], ["H", 0.3333, 0.5, 0.3387], ["H", 0.5, 0.8333, 0.3387], ["H", 0.5, 0.3333, 0.3387], ["H", 0.6667, 0.6667, 0.3387], ["H", 0.8333, 0.0, 0.3387], ["H", 0.6667, 0.1667, 0.3387], ["H", 0.8333, 0.5, 0.3387], ["H", 0.0, 0.8333, 0.3387], ["H", 0.0, 0.3333, 0.3387], ["Si", 0.9984, 0.5042, 0.0012], ["Si", 0.1703, 0.8377, 0.0003], ["Si", 0.0034, 0.0041, 0.0003], ["Si", 0.1644, 0.3287, 0.0015], ["Si", 0.325, 0.6582, 0.9982], ["Si", 0.3315, 0.169, 0.0005], ["Si", 0.4962, 0.4977, 0.997], ["Si", 0.6653, 0.8315, 0.0073], ["Si", 0.5023, 0.9996, 0.0], ["Si", 0.6685, 0.3363, 0.0007], ["Si", 0.8376, 0.6637, 0.0005], ["Si", 0.8322, 0.1705, 0.9994], ["C", 0.1666, 0.6693, 0.0137], ["C", 0.3372, 0.0031, 0.0133], ["C", 0.1657, 0.165, 0.0155], ["C", 0.3322, 0.4978, 0.0132], ["C", 0.4963, 0.8289, 0.0129], ["C", 0.5001, 0.3346, 0.0128], ["C", 0.6675, 0.6649, 0.0123], ["C", 0.8329, 0.0017, 0.0127], ["C", 0.6662, 0.167, 0.0135], ["C", 0.8325, 0.4995, 0.0156], ["C", 0.0007, 0.8353, 0.0131], ["C", 0.9988, 0.3348, 0.0134], ["Si", 0.1665, 0.6669, 0.0545], ["Si", 0.3342, 0.001, 0.0545], ["Si", 0.167, 0.1664, 0.0554], ["Si", 0.3331, 0.4994, 0.0541], ["Si", 0.4983, 0.8321, 0.055], ["Si", 0.4996, 0.3336, 0.0541], ["Si", 0.6663, 0.6652, 0.0548], ["Si", 0.834, 0.0011, 0.0551], ["Si", 0.6666, 0.1673, 0.0546], ["Si", 0.8334, 0.4999, 0.0554], ["Si", 0.0007, 0.8337, 0.0544], ["Si", 0.9996, 0.3339, 0.0546], ["C", 0.1667, 0.5, 0.0681], ["C", 0.3333, 0.8333, 0.0681], ["C", 0.1667, 1.0, 0.0681], ["C", 0.3333, 0.3333, 0.0681], ["C", 0.5, 0.6667, 0.0681], ["C", 0.5, 0.1667, 0.0681], ["C", 0.6667, 0.5, 0.0681], ["C", 0.8333, 0.8333, 0.0681], ["C", 0.6667, 1.0, 0.0681], ["C", 0.8333, 0.3333, 0.0681], ["C", 0.0, 0.6667, 0.0681], ["C", 0.0, 0.1667, 0.0681], ["Si", 0.1667, 0.5, 0.1091], ["Si", 0.3333, 0.8333, 0.1091], ["Si", 0.1667, 1.0, 0.1091], ["Si", 0.3333, 0.3333, 0.1091], ["Si", 0.5, 0.6667, 0.1091], ["Si", 0.5, 0.1667, 0.1091], ["Si", 0.6667, 0.5, 0.1091], ["Si", 0.8333, 0.8333, 0.1091], ["Si", 0.6667, 1.0, 0.1091], ["Si", 0.8333, 0.3333, 0.1091], ["Si", 0.0, 0.6667, 0.1091], ["Si", 0.0, 0.1667, 0.1091], ["C", 0.1667, 0.6667, 0.1228], ["C", 0.3333, 0.0, 0.1228], ["C", 0.1667, 0.1667, 0.1228], ["C", 0.3333, 0.5, 0.1228], ["C", 0.5, 0.8333, 0.1228], ["C", 0.5, 0.3333, 0.1228], ["C", 0.6667, 0.6667, 0.1228], ["C", 0.8333, 0.0, 0.1228], ["C", 0.6667, 0.1667, 0.1228], ["C", 0.8333, 0.5, 0.1228], ["C", 0.0, 0.8333, 0.1228], ["C", 0.0, 0.3333, 0.1228], ["Si", 0.1667, 0.6667, 0.1637], ["Si", 0.3333, 0.0, 0.1637], ["Si", 0.1667, 0.1667, 0.1637], ["Si", 0.3333, 0.5, 0.1637], ["Si", 0.5, 0.8333, 0.1637], ["Si", 0.5, 0.3333, 0.1637], ["Si", 0.6667, 0.6667, 0.1637], ["Si", 0.8333, 0.0, 0.1637], ["Si", 0.6667, 0.1667, 0.1637], ["Si", 0.8333, 0.5, 0.1637], ["Si", 0.0, 0.8333, 0.1637], ["Si", 0.0, 0.3333, 0.1637], ["C", 1.0, 0.5, 0.1772], ["C", 0.1667, 0.8333, 0.1772], ["C", 0.0, 0.0, 0.1772], ["C", 0.1667, 0.3333, 0.1772], ["C", 0.3333, 0.6667, 0.1772], ["C", 0.3333, 0.1667, 0.1772], ["C", 0.5, 0.5, 0.1772], ["C", 0.6667, 0.8333, 0.1772], ["C", 0.5, 1.0, 0.1772], ["C", 0.6667, 0.3333, 0.1772], ["C", 0.8333, 0.6667, 0.1772], ["C", 0.8333, 0.1667, 0.1772], ["Si", 1.0, 0.5, 0.2182], ["Si", 0.1667, 0.8333, 0.2182], ["Si", 0.0, 0.0, 0.2182], ["Si", 0.1667, 0.3333, 0.2182], ["Si", 0.3333, 0.6667, 0.2182], ["Si", 0.3333, 0.1667, 0.2182], ["Si", 0.5, 0.5, 0.2182], ["Si", 0.6667, 0.8333, 0.2182], ["Si", 0.5, 1.0, 0.2182], ["Si", 0.6667, 0.3333, 0.2182], ["Si", 0.8333, 0.6667, 0.2182], ["Si", 0.8333, 0.1667, 0.2182], ["C", 0.1667, 0.6667, 0.2319], ["C", 0.3333, 0.0, 0.2319], ["C", 0.1667, 0.1667, 0.2319], ["C", 0.3333, 0.5, 0.2319], ["C", 0.5, 0.8333, 0.2319], ["C", 0.5, 0.3333, 0.2319], ["C", 0.6667, 0.6667, 0.2319], ["C", 0.8333, 0.0, 0.2319], ["C", 0.6667, 0.1667, 0.2319], ["C", 0.8333, 0.5, 0.2319], ["C", 0.0, 0.8333, 0.2319], ["C", 0.0, 0.3333, 0.2319], ["H", 0.1667, 0.6667, 0.2551], ["H", 0.3333, 0.0, 0.2551], ["H", 0.1667, 0.1667, 0.2551], ["H", 0.3333, 0.5, 0.2551], ["H", 0.5, 0.8333, 0.2551], ["H", 0.5, 0.3333, 0.2551], ["H", 0.6667, 0.6667, 0.2551], ["H", 0.8333, 0.0, 0.2551], ["H", 0.6667, 0.1667, 0.2551], ["H", 0.8333, 0.5, 0.2551], ["H", 0.0, 0.8333, 0.2551], ["H", 0.0, 0.3333, 0.2551], ["O", 0.3219, 0.6867, 0.6279], ["Si", 0.5986, 0.4324, 0.7126], ["O", 0.0027, 0.4989, 0.6284], ["Si", 0.1545, 0.0243, 0.7104], ["O", 0.3744, 0.1376, 0.7895], ["La", 0.6521, 0.1767, 0.661], ["O", 0.5489, 0.7797, 0.8604], ["O", 0.182, 0.5416, 0.6727], ["O", 0.7694, 0.5267, 0.9191], ["O", 0.8281, 0.2669, 0.7532], ["O", 0.3215, 0.1539, 0.6282], ["O", 0.1362, 0.2864, 0.6945], ["Si", 0.3585, 0.078, 0.8225], ["O", 0.1892, 0.0395, 0.8304], ["O", 0.9303, 0.3249, 0.6744], ["O", 0.9706, 0.5692, 0.7623], ["Si", 0.0844, 0.7044, 0.8819], ["Si", 0.1825, 0.0109, 0.6413], ["O", 0.4808, 0.4495, 0.8172], ["O", 0.7229, 0.922, 0.6819], ["O", 0.1461, 0.015, 0.924], ["O", 0.1369, 0.2036, 0.7938], ["O", 0.015, 0.0253, 0.965], ["O", 0.6346, 0.4634, 0.8638], ["O", 0.5567, 0.059, 0.7611], ["O", 0.4954, 0.0013, 0.6297], ["O", 0.9376, 0.1714, 0.913], ["O", 0.9099, 0.9134, 0.8778], ["La", 0.1655, 0.4766, 0.9282], ["O", 0.88, 0.6645, 0.8049], ["O", 0.1326, 0.3419, 0.6317], ["O", 0.149, 0.6768, 0.8054], ["O", 0.6828, 0.6567, 0.671], ["O", 0.2165, 0.9205, 0.7218], ["La", 0.9105, 0.212, 0.801], ["O", 0.6566, 0.4213, 0.6798], ["O", 0.4776, 0.2098, 0.8423], ["O", 0.3039, 0.6431, 0.9639], ["Si", 0.6703, 0.5236, 0.6489], ["O", 0.2538, 0.7061, 0.7323], ["La", 0.319, 0.8979, 0.7691], ["Si", 0.8261, 0.2016, 0.9298], ["O", 0.6594, 0.8205, 0.6297], ["O", 0.0901, 0.9302, 0.7767], ["O", 0.3102, 0.1719, 0.9652], ["O", 0.8168, 0.6403, 0.6294], ["Si", 0.661, 0.1884, 0.7396], ["O", 0.3486, 0.3314, 0.8683], ["Si", 0.1936, 0.7671, 0.7071], ["Si", 0.2647, 0.3282, 0.7162], ["Si", 0.4815, 0.3674, 0.8468], ["O", 0.5151, 0.9877, 0.9653], ["O", 0.6393, 0.6825, 0.9035], ["Si", 0.0839, 0.0324, 0.8017], ["O", 0.9242, 0.2347, 0.8486], ["O", 0.8452, 0.6438, 0.9658], ["O", 0.9285, 0.6667, 0.8695], ["La", 0.8328, 0.3983, 0.8649], ["O", 0.0211, 0.6596, 0.7053], ["O", 0.8265, 0.167, 0.9643], ["O", 0.9847, 0.955, 0.7139], ["O", 0.9836, 0.5101, 0.9659], ["La", 0.9057, 0.7375, 0.7436], ["O", 0.3668, 0.5841, 0.8986], ["O", 0.534, 0.8477, 0.918], ["O", 0.6648, 0.1384, 0.7073], ["O", 0.2244, 0.2754, 0.9196], ["Si", 0.3224, 0.6946, 0.6624], ["O", 0.031, 0.0069, 0.6297], ["La", 0.3916, 0.3446, 0.7738], ["O", 0.8271, 0.1549, 0.6296], ["O", 0.2488, 0.1726, 0.7286], ["La", 0.9402, 0.0933, 0.6709], ["La", 0.7848, 0.7438, 0.8419], ["O", 0.3702, 0.9734, 0.9204], ["Si", 0.1677, 0.161, 0.9469], ["O", 0.0902, 0.7522, 0.9166], ["La", 0.0711, 0.1521, 0.8717], ["Si", 0.5178, 0.9789, 0.9303], ["Si", 0.2076, 0.9073, 0.9319], ["La", 0.3133, 0.7153, 0.8415], ["O", 0.6582, 0.1239, 0.9184], ["O", 0.9217, 0.9784, 0.8152], ["O", 0.6683, 0.3668, 0.6292], ["Si", 0.5226, 0.7295, 0.8939], ["O", 0.2305, 0.8279, 0.8683], ["O", 0.2915, 0.8137, 0.6779], ["O", 0.8775, 0.3727, 0.9242], ["O", 0.1511, 0.2998, 0.9667], ["O", 0.0849, 0.5512, 0.8804], ["O", 0.1879, 0.0412, 0.6755], ["La", 0.496, 0.4283, 0.9137], ["Si", 0.8304, 0.4802, 0.9469], ["O", 0.4662, 0.7038, 0.6743], ["O", 0.6903, 0.3518, 0.9654], ["Si", 0.634, 0.7745, 0.6643], ["O", 0.9054, 0.4311, 0.8152], ["O", 0.1684, 0.8622, 0.6291], ["Si", 0.9744, 0.5861, 0.7974], ["O", 0.2434, 0.409, 0.744], ["O", 0.678, 0.5724, 0.7331], ["O", 0.5921, 0.3037, 0.7346], ["O", 0.4348, 0.4066, 0.7077], ["La", 0.8703, 0.7945, 0.92], ["O", 0.1827, 0.8571, 0.9654], ["Si", 0.0569, 0.4204, 0.6512], ["O", 0.3902, 0.9451, 0.8205], ["O", 0.5212, 0.4958, 0.6305], ["O", 0.4993, 0.5, 0.9626], ["La", 0.0369, 0.4495, 0.7247]]}, "structure_after_r2scan": {"lattice_angstrom": [[9.228, 5.328, 0.0], [-9.228, 5.328, 0.0], [0.0, 0.0, 46.151]], "sites_fractional": [["Si", 0.9985, 0.4995, 0.5921], ["Si", 0.1661, 0.8356, 0.5932], ["Si", 0.9994, 0.9992, 0.5931], ["Si", 0.16, 0.3346, 0.5947], ["Si", 0.3333, 0.6716, 0.5928], ["Si", 0.3329, 0.1663, 0.5927], ["Si", 0.5015, 0.4976, 0.5946], ["Si", 0.6628, 0.8278, 0.5945], ["Si", 0.4998, 0.002, 0.5952], ["Si", 0.6669, 0.3373, 0.5932], ["Si", 0.8303, 0.6616, 0.5937], ["Si", 0.8291, 0.1633, 0.5945], ["C", 0.1653, 0.6686, 0.5798], ["C", 0.333, 0.9999, 0.5797], ["C", 0.1651, 0.1693, 0.5806], ["C", 0.3326, 0.5002, 0.5822], ["C", 0.5011, 0.8354, 0.5803], ["C", 0.4979, 0.3319, 0.5798], ["C", 0.6651, 0.6644, 0.58], ["C", 0.8312, 0.9967, 0.5812], ["C", 0.6659, 0.1686, 0.5806], ["C", 0.8336, 0.4999, 0.5791], ["C", 0.9969, 0.8314, 0.5804], ["C", 0.9962, 0.3312, 0.5797], ["Si", 0.1664, 0.6676, 0.5391], ["Si", 0.3338, 0.9998, 0.5392], ["Si", 0.1662, 0.1676, 0.5394], ["Si", 0.3334, 0.4997, 0.54], ["Si", 0.5006, 0.8341, 0.5396], ["Si", 0.4995, 0.3328, 0.5392], ["Si", 0.6663, 0.6662, 0.5395], ["Si", 0.8329, 0.9991, 0.5397], ["Si", 0.6666, 0.1672, 0.5397], ["Si", 0.8334, 0.4997, 0.5389], ["Si", 0.9989, 0.8325, 0.5393], ["Si", 0.9989, 0.3324, 0.5392], ["C", 0.1667, 0.5, 0.5257], ["C", 0.3333, 0.8333, 0.5257], ["C", 0.1667, 1.0, 0.5257], ["C", 0.3333, 0.3333, 0.5257], ["C", 0.5, 0.6667, 0.5257], ["C", 0.5, 0.1667, 0.5257], ["C", 0.6667, 0.5, 0.5257], ["C", 0.8333, 0.8333, 0.5257], ["C", 0.6667, 1.0, 0.5257], ["C", 0.8333, 0.3333, 0.5257], ["C", 0.0, 0.6667, 0.5257], ["C", 0.0, 0.1667, 0.5257], ["Si", 0.1667, 0.5, 0.4847], ["Si", 0.3333, 0.8333, 0.4847], ["Si", 0.1667, 1.0, 0.4847], ["Si", 0.3333, 0.3333, 0.4847], ["Si", 0.5, 0.6667, 0.4847], ["Si", 0.5, 0.1667, 0.4847], ["Si", 0.6667, 0.5, 0.4847], ["Si", 0.8333, 0.8333, 0.4847], ["Si", 0.6667, 1.0, 0.4847], ["Si", 0.8333, 0.3333, 0.4847], ["Si", 0.0, 0.6667, 0.4847], ["Si", 0.0, 0.1667, 0.4847], ["C", 0.1667, 0.6667, 0.471], ["C", 0.3333, 0.0, 0.471], ["C", 0.1667, 0.1667, 0.471], ["C", 0.3333, 0.5, 0.471], ["C", 0.5, 0.8333, 0.471], ["C", 0.5, 0.3333, 0.471], ["C", 0.6667, 0.6667, 0.471], ["C", 0.8333, 0.0, 0.471], ["C", 0.6667, 0.1667, 0.471], ["C", 0.8333, 0.5, 0.471], ["C", 0.0, 0.8333, 0.471], ["C", 0.0, 0.3333, 0.471], ["Si", 0.1667, 0.6667, 0.4301], ["Si", 0.3333, 0.0, 0.4301], ["Si", 0.1667, 0.1667, 0.4301], ["Si", 0.3333, 0.5, 0.4301], ["Si", 0.5, 0.8333, 0.4301], ["Si", 0.5, 0.3333, 0.4301], ["Si", 0.6667, 0.6667, 0.4301], ["Si", 0.8333, 0.0, 0.4301], ["Si", 0.6667, 0.1667, 0.4301], ["Si", 0.8333, 0.5, 0.4301], ["Si", 0.0, 0.8333, 0.4301], ["Si", 0.0, 0.3333, 0.4301], ["C", 1.0, 0.5, 0.4166], ["C", 0.1667, 0.8333, 0.4166], ["C", 0.0, 0.0, 0.4166], ["C", 0.1667, 0.3333, 0.4166], ["C", 0.3333, 0.6667, 0.4166], ["C", 0.3333, 0.1667, 0.4166], ["C", 0.5, 0.5, 0.4166], ["C", 0.6667, 0.8333, 0.4166], ["C", 0.5, 1.0, 0.4166], ["C", 0.6667, 0.3333, 0.4166], ["C", 0.8333, 0.6667, 0.4166], ["C", 0.8333, 0.1667, 0.4166], ["Si", 1.0, 0.5, 0.3756], ["Si", 0.1667, 0.8333, 0.3756], ["Si", 0.0, 0.0, 0.3756], ["Si", 0.1667, 0.3333, 0.3756], ["Si", 0.3333, 0.6667, 0.3756], ["Si", 0.3333, 0.1667, 0.3756], ["Si", 0.5, 0.5, 0.3756], ["Si", 0.6667, 0.8333, 0.3756], ["Si", 0.5, 1.0, 0.3756], ["Si", 0.6667, 0.3333, 0.3756], ["Si", 0.8333, 0.6667, 0.3756], ["Si", 0.8333, 0.1667, 0.3756], ["C", 0.1667, 0.6667, 0.3619], ["C", 0.3333, 0.0, 0.3619], ["C", 0.1667, 0.1667, 0.3619], ["C", 0.3333, 0.5, 0.3619], ["C", 0.5, 0.8333, 0.3619], ["C", 0.5, 0.3333, 0.3619], ["C", 0.6667, 0.6667, 0.3619], ["C", 0.8333, 0.0, 0.3619], ["C", 0.6667, 0.1667, 0.3619], ["C", 0.8333, 0.5, 0.3619], ["C", 0.0, 0.8333, 0.3619], ["C", 0.0, 0.3333, 0.3619], ["H", 0.1667, 0.6667, 0.3387], ["H", 0.3333, 0.0, 0.3387], ["H", 0.1667, 0.1667, 0.3387], ["H", 0.3333, 0.5, 0.3387], ["H", 0.5, 0.8333, 0.3387], ["H", 0.5, 0.3333, 0.3387], ["H", 0.6667, 0.6667, 0.3387], ["H", 0.8333, 0.0, 0.3387], ["H", 0.6667, 0.1667, 0.3387], ["H", 0.8333, 0.5, 0.3387], ["H", 0.0, 0.8333, 0.3387], ["H", 0.0, 0.3333, 0.3387], ["Si", 1.0, 0.5043, 0.0009], ["Si", 0.1713, 0.8372, 0.9997], ["Si", 0.0047, 0.0035, 0.0001], ["Si", 0.1655, 0.3286, 0.0012], ["Si", 0.3269, 0.659, 0.9981], ["Si", 0.3331, 0.1689, 0.0003], ["Si", 0.4974, 0.4975, 0.9967], ["Si", 0.666, 0.8314, 0.0071], ["Si", 0.5035, 0.9994, 0.9999], ["Si", 0.6698, 0.3356, 0.0002], ["Si", 0.838, 0.663, 0.0002], ["Si", 0.833, 0.1691, 0.9994], ["C", 0.1677, 0.6694, 0.0135], ["C", 0.3378, 0.0026, 0.013], ["C", 0.1671, 0.1651, 0.0154], ["C", 0.3331, 0.4977, 0.013], ["C", 0.4972, 0.8291, 0.0131], ["C", 0.5017, 0.3343, 0.0126], ["C", 0.6681, 0.6647, 0.0122], ["C", 0.8344, 0.0011, 0.0128], ["C", 0.6671, 0.1666, 0.0134], ["C", 0.8334, 0.4989, 0.0154], ["C", 0.0018, 0.8348, 0.0128], ["C", 1.0, 0.3347, 0.0132], ["Si", 0.1666, 0.6668, 0.0543], ["Si", 0.3344, 0.0009, 0.0542], ["Si", 0.1672, 0.1662, 0.0552], ["Si", 0.3331, 0.4992, 0.0539], ["Si", 0.4984, 0.8319, 0.0549], ["Si", 0.4998, 0.3334, 0.0539], ["Si", 0.6664, 0.6653, 0.0547], ["Si", 0.834, 0.0007, 0.0551], ["Si", 0.6667, 0.1673, 0.0543], ["Si", 0.8335, 0.4997, 0.0551], ["Si", 0.0009, 0.8336, 0.0542], ["Si", 0.9997, 0.334, 0.0543], ["C", 0.1667, 0.5, 0.0681], ["C", 0.3333, 0.8333, 0.0681], ["C", 0.1667, 1.0, 0.0681], ["C", 0.3333, 0.3333, 0.0681], ["C", 0.5, 0.6667, 0.0681], ["C", 0.5, 0.1667, 0.0681], ["C", 0.6667, 0.5, 0.0681], ["C", 0.8333, 0.8333, 0.0681], ["C", 0.6667, 1.0, 0.0681], ["C", 0.8333, 0.3333, 0.0681], ["C", 0.0, 0.6667, 0.0681], ["C", 0.0, 0.1667, 0.0681], ["Si", 0.1667, 0.5, 0.1091], ["Si", 0.3333, 0.8333, 0.1091], ["Si", 0.1667, 1.0, 0.1091], ["Si", 0.3333, 0.3333, 0.1091], ["Si", 0.5, 0.6667, 0.1091], ["Si", 0.5, 0.1667, 0.1091], ["Si", 0.6667, 0.5, 0.1091], ["Si", 0.8333, 0.8333, 0.1091], ["Si", 0.6667, 1.0, 0.1091], ["Si", 0.8333, 0.3333, 0.1091], ["Si", 0.0, 0.6667, 0.1091], ["Si", 0.0, 0.1667, 0.1091], ["C", 0.1667, 0.6667, 0.1228], ["C", 0.3333, 0.0, 0.1228], ["C", 0.1667, 0.1667, 0.1228], ["C", 0.3333, 0.5, 0.1228], ["C", 0.5, 0.8333, 0.1228], ["C", 0.5, 0.3333, 0.1228], ["C", 0.6667, 0.6667, 0.1228], ["C", 0.8333, 0.0, 0.1228], ["C", 0.6667, 0.1667, 0.1228], ["C", 0.8333, 0.5, 0.1228], ["C", 0.0, 0.8333, 0.1228], ["C", 0.0, 0.3333, 0.1228], ["Si", 0.1667, 0.6667, 0.1637], ["Si", 0.3333, 0.0, 0.1637], ["Si", 0.1667, 0.1667, 0.1637], ["Si", 0.3333, 0.5, 0.1637], ["Si", 0.5, 0.8333, 0.1637], ["Si", 0.5, 0.3333, 0.1637], ["Si", 0.6667, 0.6667, 0.1637], ["Si", 0.8333, 0.0, 0.1637], ["Si", 0.6667, 0.1667, 0.1637], ["Si", 0.8333, 0.5, 0.1637], ["Si", 0.0, 0.8333, 0.1637], ["Si", 0.0, 0.3333, 0.1637], ["C", 1.0, 0.5, 0.1772], ["C", 0.1667, 0.8333, 0.1772], ["C", 0.0, 0.0, 0.1772], ["C", 0.1667, 0.3333, 0.1772], ["C", 0.3333, 0.6667, 0.1772], ["C", 0.3333, 0.1667, 0.1772], ["C", 0.5, 0.5, 0.1772], ["C", 0.6667, 0.8333, 0.1772], ["C", 0.5, 1.0, 0.1772], ["C", 0.6667, 0.3333, 0.1772], ["C", 0.8333, 0.6667, 0.1772], ["C", 0.8333, 0.1667, 0.1772], ["Si", 1.0, 0.5, 0.2182], ["Si", 0.1667, 0.8333, 0.2182], ["Si", 0.0, 0.0, 0.2182], ["Si", 0.1667, 0.3333, 0.2182], ["Si", 0.3333, 0.6667, 0.2182], ["Si", 0.3333, 0.1667, 0.2182], ["Si", 0.5, 0.5, 0.2182], ["Si", 0.6667, 0.8333, 0.2182], ["Si", 0.5, 1.0, 0.2182], ["Si", 0.6667, 0.3333, 0.2182], ["Si", 0.8333, 0.6667, 0.2182], ["Si", 0.8333, 0.1667, 0.2182], ["C", 0.1667, 0.6667, 0.2319], ["C", 0.3333, 0.0, 0.2319], ["C", 0.1667, 0.1667, 0.2319], ["C", 0.3333, 0.5, 0.2319], ["C", 0.5, 0.8333, 0.2319], ["C", 0.5, 0.3333, 0.2319], ["C", 0.6667, 0.6667, 0.2319], ["C", 0.8333, 0.0, 0.2319], ["C", 0.6667, 0.1667, 0.2319], ["C", 0.8333, 0.5, 0.2319], ["C", 0.0, 0.8333, 0.2319], ["C", 0.0, 0.3333, 0.2319], ["H", 0.1667, 0.6667, 0.2551], ["H", 0.3333, 0.0, 0.2551], ["H", 0.1667, 0.1667, 0.2551], ["H", 0.3333, 0.5, 0.2551], ["H", 0.5, 0.8333, 0.2551], ["H", 0.5, 0.3333, 0.2551], ["H", 0.6667, 0.6667, 0.2551], ["H", 0.8333, 0.0, 0.2551], ["H", 0.6667, 0.1667, 0.2551], ["H", 0.8333, 0.5, 0.2551], ["H", 0.0, 0.8333, 0.2551], ["H", 0.0, 0.3333, 0.2551], ["O", 0.3248, 0.6866, 0.6274], ["Si", 0.598, 0.4014, 0.7109], ["O", 0.0069, 0.4997, 0.6275], ["Si", 0.146, 0.0074, 0.7111], ["O", 0.3967, 0.1311, 0.7861], ["La", 0.6601, 0.1802, 0.6621], ["O", 0.5561, 0.7802, 0.8608], ["O", 0.1854, 0.536, 0.6716], ["O", 0.7813, 0.5262, 0.9183], ["O", 0.8279, 0.2466, 0.7573], ["O", 0.3146, 0.1498, 0.6285], ["O", 0.1366, 0.2806, 0.6959], ["Si", 0.3785, 0.0734, 0.8194], ["O", 0.2106, 0.0359, 0.8278], ["O", 0.9366, 0.3263, 0.6724], ["O", 0.9741, 0.5528, 0.7613], ["Si", 0.0967, 0.7021, 0.8812], ["Si", 0.1753, 0.0066, 0.6415], ["O", 0.4904, 0.4431, 0.8174], ["O", 0.7238, 0.905, 0.6824], ["O", 0.1521, 0.017, 0.9239], ["O", 0.1486, 0.1916, 0.7919], ["O", 0.0174, 0.0246, 0.9646], ["O", 0.6487, 0.4558, 0.8633], ["O", 0.557, 0.0179, 0.7516], ["O", 0.5034, 0.0109, 0.6299], ["O", 0.9381, 0.1573, 0.9134], ["O", 0.9277, 0.9025, 0.8779], ["La", 0.1762, 0.4789, 0.9282], ["O", 0.8876, 0.654, 0.8028], ["O", 0.1353, 0.3395, 0.6307], ["O", 0.1587, 0.6655, 0.8034], ["O", 0.6785, 0.6431, 0.6707], ["O", 0.2098, 0.9025, 0.7207], ["La", 0.9302, 0.2053, 0.8009], ["O", 0.666, 0.4156, 0.6781], ["O", 0.4976, 0.2054, 0.8393], ["O", 0.3094, 0.6468, 0.9637], ["Si", 0.6714, 0.5164, 0.6477], ["O", 0.2467, 0.6861, 0.7297], ["La", 0.3234, 0.8812, 0.7662], ["Si", 0.8311, 0.1951, 0.9299], ["O", 0.656, 0.8128, 0.6296], ["O", 0.1004, 0.9173, 0.7753], ["O", 0.3129, 0.1718, 0.9651], ["O", 0.8167, 0.637, 0.6287], ["Si", 0.6824, 0.1618, 0.7364], ["O", 0.3646, 0.317, 0.8685], ["Si", 0.1854, 0.7502, 0.7055], ["Si", 0.2692, 0.314, 0.7161], ["Si", 0.4963, 0.3585, 0.8462], ["O", 0.5174, 0.9867, 0.9652], ["O", 0.6509, 0.6846, 0.9033], ["Si", 0.0981, 0.0215, 0.8003], ["O", 0.9517, 0.2354, 0.8494], ["O", 0.8448, 0.642, 0.9655], ["O", 0.9429, 0.6536, 0.8664], ["La", 0.8502, 0.3907, 0.8647], ["O", 0.013, 0.6431, 0.7036], ["O", 0.8274, 0.1607, 0.9644], ["O", 0.9768, 0.9356, 0.7157], ["O", 0.9879, 0.5124, 0.9655], ["La", 0.899, 0.7144, 0.7437], ["O", 0.3789, 0.5777, 0.8985], ["O", 0.5359, 0.8435, 0.9183], ["O", 0.7499, 0.147, 0.7063], ["O", 0.2297, 0.2759, 0.9194], ["Si", 0.3241, 0.69, 0.6618], ["O", 0.0257, 0.0044, 0.6296], ["La", 0.4084, 0.342, 0.773], ["O", 0.8244, 0.1536, 0.6295], ["O", 0.2436, 0.1559, 0.7288], ["La", 0.9316, 0.0874, 0.6726], ["La", 0.8013, 0.7336, 0.8416], ["O", 0.3755, 0.9735, 0.9199], ["Si", 0.1713, 0.1622, 0.9469], ["O", 0.097, 0.756, 0.9152], ["La", 0.0864, 0.1438, 0.8724], ["Si", 0.5218, 0.9768, 0.9304], ["Si", 0.2128, 0.9082, 0.9314], ["La", 0.3249, 0.7128, 0.8404], ["O", 0.6632, 0.1201, 0.9182], ["O", 0.9374, 0.967, 0.8148], ["O", 0.6695, 0.3614, 0.6285], ["Si", 0.5307, 0.7278, 0.8941], ["O", 0.241, 0.8259, 0.8671], ["O", 0.2881, 0.8062, 0.6768], ["O", 0.8842, 0.3666, 0.9246], ["O", 0.1523, 0.2984, 0.9664], ["O", 0.1023, 0.5511, 0.8817], ["O", 0.1747, 0.029, 0.6759], ["La", 0.5069, 0.4288, 0.913], ["Si", 0.835, 0.4764, 0.9465], ["O", 0.4661, 0.6974, 0.674], ["O", 0.6934, 0.3497, 0.9649], ["Si", 0.633, 0.7628, 0.6639], ["O", 0.9158, 0.4234, 0.8152], ["O", 0.1653, 0.8603, 0.6289], ["Si", 0.9832, 0.575, 0.7963], ["O", 0.2642, 0.4046, 0.7437], ["O", 0.6651, 0.5232, 0.7359], ["O", 0.6001, 0.2592, 0.7251], ["O", 0.4349, 0.3754, 0.7049], ["La", 0.8788, 0.7981, 0.9215], ["O", 0.1843, 0.8559, 0.9647], ["Si", 0.062, 0.4196, 0.6495], ["O", 0.4061, 0.9376, 0.8177], ["O", 0.5219, 0.4904, 0.6297], ["O", 0.5015, 0.5, 0.9622], ["La", 0.0332, 0.43, 0.7222]]}, "definitions": "The barrier for holes is the channel's valence edge less the insulator's, and that for electrons is the insulator's conduction edge less the channel's. By our own rule, the glass's valence edge passes over one filled level for every 20 anions, which in oxides usually puts it 0.2 to 0.7 eV under the highest, and with nitrogen can put it further. Its conduction edge passes over up to as many empty levels that are spread over fewer than ten atoms.", "run_times": ["r²SCAN and HSE06 on the channel's crystal (8 atoms): 8 s on 16 vCPUs (Intel Xeon).", "melt, quench and vibrations of the glass with PET-MAD, 6 runs (112 atoms): 1,949 to 2,708 s each on 4 vCPUs (AMD EPYC).", "r²SCAN relaxation of the glass in the DFT code, 6 runs (112 atoms): 209 to 543 s each on 16 vCPUs (AMD EPYC).", "levels of the glass in the DFT code, once with HSE06 and twice with dielectric-dependent PBE0, 6 runs (112 atoms): 307 to 638 s each on 16 vCPUs (AMD EPYC).", "melt and quench of the insulator on the channel with PET-MAD, 10 runs (278 atoms): 649 to 1,363 s each on 16 vCPUs (AMD EPYC, Intel Xeon).", "r²SCAN relaxation of the stack in the DFT code, 10 runs (374 atoms): 213 to 959 s each on 16 vCPUs (AMD EPYC, Intel Xeon)."]}